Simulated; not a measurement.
{"material": "W(110) on LaAlO₃(11−20) (rhombohedral perovskite structure)", "family": "metal films on oxides and halides", "design": {"metal": "W(110)", "substrate": "LaAlO3(11-20)"}, "interface": "W(110) on LaAlO₃(11−20) (rhombohedral perovskite structure)", "metal_structure": "bcc", "model": "A clean film on a clean face, at 0 K. It is strained to a common cell with at least six of its atoms to a layer, and never to a smaller one or a multiple of that, even where the two lattices match, so it usually meets the face at many different sites. The work of adhesion is the work to part them, or twice the metal's surface energy if that is less. The contact angle follows from it by the Young–Dupré equation.", "method": "r²SCAN+rVV10 with PAW at 450 eV, in the DFT code. The learned potential PET-MAD searched for the face's reconstruction and the film's placing, and DFT relaxed the lowest that it found, with the ceramic's lower half held and the film's outer layers rigid. There is no dipole correction. Each material's crystal and surface energy, and an insulator's band edges, were calculated once beforehand, and aren't among this design's timed runs.", "check_against_measurements": {"summary": "The work of adhesion was compared with published wetting, mostly read at second hand (Harding 1970, Ogino 1973, Li 1992, Gladkikh 2015, and others). Nearly all is of liquid drops, whose works were divided by 0.78, the median ratio of the liquids' measured tensions to the calculated surface energies. On 46 pairs, changes were 0.73 J/m² off, against 0.84 for predicting none, but changes of substrate alone were no better than predicting none, and Fe, Co and Ni on silica came out about 1 J/m² too low. So the least change is supported only for a change of metal. A single contact angle, fitted to all pairs, does better, at 0.60. Pairs that reacted in the laboratory were left out, though some are allowed here, such as Ti on MgO. The angle was not scored, and the height and the barrier are unchecked. Three pairs that were found later, on Y₂O₃ and BaTiO₃, were missed by 0.4 to 0.6 J/m², and leave those figures nearly as they are. Only 16 of the listed crystals were compared, so the rest are unchecked, as are films of Sb, Bi and compounds.", "properties": {"work of adhesion": {"bar": "missed, with an error in a change of 0.73 J/m² where at most 0.45 was allowed, and 73% of signs right where 80% were needed", "least_change_taken_as_resolved": "0.8 J/m²"}}, "failed": {"a work of adhesion's change between two substrates": "an error in a change of 0.68 J/m², against a bar of 0.45 and 0.60 for predicting no change"}}, "work_of_adhesion_J_per_m2": 1.76, "work_to_part_J_per_m2": 1.76, "work_to_part_before_sides_relax_J_per_m2": 2.27, "work_to_part_by_PET_MAD_J_per_m2": 1.24, "given_back_as_sides_relax_J_per_m2": {"film": 0.31, "ceramic": 0.2}, "contact_angle_degrees": 123, "metal_surface_energy_J_per_m2": 3.91, "ceramic_surface_energy_mean_of_both_faces_J_per_m2": 1.86, "first_layer_above_highest_ceramic_atom_angstrom": 2.16, "first_layer_to_nearest_ceramic_atom": {"W–O": {"least_angstrom": 2.02, "mean_angstrom": 2.86, "film_atoms": 6, "film_atoms_near_the_least": 2, "near_means_within_angstrom": 0.35}, "W–La": {"least_angstrom": 3.22, "mean_angstrom": 3.68, "film_atoms": 6, "film_atoms_near_the_least": 3, "near_means_within_angstrom": 0.35}, "W–Al": {"least_angstrom": 3.51, "mean_angstrom": 3.77, "film_atoms": 6, "film_atoms_near_the_least": 5, "near_means_within_angstrom": 0.35}}, "in_the_top_angstrom_of_a_cell_of_the_bare_face": "3 O and 2 La", "area_angstrom2": 40.4, "film_principal_strains": [-0.0223, -0.025], "angle_as_laid_between_film_shortest_in_plane_bond_and_face_shortest_repeat_degrees": 0.0, "k_mesh": [5, 4, 1], "electron_barrier_with_HSE06_edges_eV": 1.46, "ceramic_HSE06_gap_on_its_mesh_eV": 5.29, "barrier_range_over_the_middle_atoms_eV": 0.32, "barrier_definition": "The bulk's HSE06 conduction edge, lined up on the electrostatic potential at the slab's middle atoms, less the slab's r²SCAN+rVV10 Fermi level. The range is the span of those atoms' line-ups. That span is between single sites of a thin, relaxed slab, and isn't the mean's error. In 173 test designs the innermost atoms alone moved the mean by at most about 0.25 eV.", "bulk_HSE06_and_r2SCAN_edges_seconds_on_16_CPUs": 36, "crystals": ["LaAlO₃ is indexed in R-3c, with a = 5.353 Å, c = 13.077 Å, as DFT relaxed it. It started from the Crystallography Open Database's entry 1521190, which PET-MAD relaxed first."], "structure_relaxed_by_PET_MAD": {"cell_angstrom": [[-0.014, 5.344, 0.0], [-7.564, 0.0, 0.0], [0.0, 0.0, 30.086]], "elements": ["O", "O", "O", "La", "La", "Al", "Al", "O", "O", "O", "O", "O", "O", "La", "La", "Al", "Al", "O", "O", "O", "O", "O", "O", "La", "La", "Al", "Al", "O", "O", "O", "O", "O", "O", "La", "La", "Al", "Al", "O", "O", "O", "W", "W", "W", "W", "W", "W", "W", "W", "W", "W", "W", "W", "W", "W", "W", "W", "W", "W", "W", "W", "W", "W", "W", "W"], "positions_angstrom": [[-3.806, 1.671, 5.5], [-7.553, 3.668, 5.5], [-1.905, 5.341, 6.412], [-1.898, 2.67, 6.418], [-5.68, 2.669, 6.457], [-0.032, 5.124, 6.594], [-3.764, 0.216, 6.594], [-5.687, 5.342, 6.539], [-3.74, 3.911, 7.615], [-0.057, 1.429, 7.616], [-0.078, 4.144, 8.091], [-3.719, 1.197, 8.091], [-5.68, 2.671, 9.063], [-5.687, 5.342, 9.209], [-1.904, 5.342, 9.22], [-3.802, 2.677, 9.187], [-7.558, 2.665, 9.187], [-1.898, 2.671, 9.292], [-7.461, 1.261, 10.464], [-3.898, 4.082, 10.464], [-7.468, 3.933, 10.614], [-3.891, 1.41, 10.614], [-1.905, 5.343, 11.721], [-1.897, 2.671, 11.811], [-5.68, 2.672, 11.815], [-7.604, 5.351, 11.892], [-3.756, -0.01, 11.89], [-5.687, 5.338, 12.018], [-3.655, 3.877, 13.051], [-0.138, 1.462, 13.052], [-3.659, 1.195, 13.481], [-0.144, 4.14, 13.478], [-5.68, 2.673, 14.334], [-5.687, 5.339, 14.499], [-1.905, 5.346, 14.849], [-3.778, 2.768, 14.485], [-0.015, 2.572, 14.488], [-1.899, 2.66, 14.834], [-7.384, 1.116, 15.614], [-3.969, 4.217, 15.615], [-4.361, 4.4, 17.556], [-4.436, 7.041, 17.882], [-7.003, 6.28, 17.551], [-9.462, 5.339, 18.006], [-6.925, 3.642, 17.879], [-9.47, 8.01, 17.851], [-3.161, 3.546, 20.074], [-3.186, 6.218, 20.097], [-5.681, 5.341, 20.07], [-8.177, 4.465, 20.097], [-5.69, 8.014, 20.034], [-8.202, 7.136, 20.072], [-4.42, 4.447, 22.351], [-4.427, 7.118, 22.351], [-6.946, 6.228, 22.351], [-9.465, 5.337, 22.351], [-6.939, 3.556, 22.351], [-9.472, 8.009, 22.351], [-3.157, 3.556, 24.586], [-3.164, 6.228, 24.586], [-5.683, 5.337, 24.586], [-8.202, 4.447, 24.586], [-5.69, 8.009, 24.586], [-8.209, 7.118, 24.586]]}, "structure_relaxed_by_DFT": {"cell_angstrom": [[-0.014, 5.344, 0.0], [-7.564, 0.0, 0.0], [0.0, 0.0, 30.086]], "elements": ["O", "O", "O", "La", "La", "Al", "Al", "O", "O", "O", "O", "O", "O", "La", "La", "Al", "Al", "O", "O", "O", "O", "O", "O", "La", "La", "Al", "Al", "O", "O", "O", "O", "O", "O", "La", "La", "Al", "Al", "O", "O", "O", "W", "W", "W", "W", "W", "W", "W", "W", "W", "W", "W", "W", "W", "W", "W", "W", "W", "W", "W", "W", "W", "W", "W", "W"], "positions_angstrom": [[-3.806, 1.671, 5.5], [-7.553, 3.668, 5.5], [-1.905, 5.341, 6.412], [-1.898, 2.67, 6.418], [-5.68, 2.669, 6.457], [-0.032, 5.124, 6.594], [-3.764, 0.216, 6.594], [-5.687, 5.342, 6.539], [-3.74, 3.911, 7.615], [-0.057, 1.429, 7.616], [-0.078, 4.144, 8.091], [-3.719, 1.197, 8.091], [-5.68, 2.671, 9.063], [-5.687, 5.342, 9.209], [-1.904, 5.342, 9.22], [-3.802, 2.677, 9.187], [-7.558, 2.665, 9.187], [-1.898, 2.671, 9.292], [-7.461, 1.261, 10.464], [-3.898, 4.082, 10.464], [-7.468, 3.933, 10.614], [-3.891, 1.41, 10.614], [-1.904, 5.343, 11.725], [-1.898, 2.672, 11.85], [-5.679, 2.671, 11.837], [-7.593, 5.346, 11.885], [-3.766, -0.003, 11.885], [-5.686, 5.343, 11.994], [-3.662, 3.887, 13.048], [-0.133, 1.455, 13.048], [-3.663, 1.219, 13.434], [-0.131, 4.124, 13.435], [-5.679, 2.671, 14.337], [-5.686, 5.343, 14.498], [-1.904, 5.342, 14.719], [-3.786, 2.781, 14.498], [-0.008, 2.561, 14.498], [-1.897, 2.672, 14.788], [-7.398, 1.086, 15.585], [-3.96, 4.256, 15.586], [-4.378, 4.404, 17.556], [-4.436, 7.068, 17.84], [-6.992, 6.28, 17.556], [-9.467, 5.341, 17.938], [-6.935, 3.615, 17.84], [-9.474, 8.013, 17.756], [-3.157, 3.55, 20.012], [-3.186, 6.225, 20.019], [-5.685, 5.341, 20.025], [-8.184, 4.457, 20.019], [-5.692, 8.013, 19.982], [-8.213, 7.132, 20.012], [-4.422, 4.451, 22.29], [-4.429, 7.123, 22.29], [-6.948, 6.232, 22.29], [-9.467, 5.341, 22.29], [-6.941, 3.56, 22.29], [-9.474, 8.013, 22.29], [-3.159, 3.56, 24.525], [-3.166, 6.232, 24.525], [-5.685, 5.341, 24.525], [-8.204, 4.451, 24.525], [-5.692, 8.013, 24.525], [-8.211, 7.123, 24.525]]}, "run_times": ["search of a film's placings with PET-MAD (64 atoms): 72 s on 16 vCPUs (AMD EPYC).", "r²SCAN+rVV10 relaxation of a slab, 5 runs (24 to 64 atoms): 24 to 260 s each on 16 vCPUs (AMD EPYC, Intel Xeon).", "r²SCAN+rVV10 levels of a slab (64 atoms): 53 s on 16 vCPUs (AMD EPYC)."]}